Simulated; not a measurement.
{"formula": "Ag2Zn2Ga3", "space_group": "C2/m", "property": "optical response and colour of a metal", "method": {"name": "r²SCAN", "program": "dft", "known_error": "In our tests on 21 metals, its reflectance near 633 nm missed the measured one by 4 percentage points in the median, but by 19 to 28 in copper, TiN and AuAl₂, and in an earlier test by 38 in VN."}, "notes": ["The spectrum is that of independent particles, without local fields or spin–orbit coupling. The free electrons' damping isn't calculated, but taken as 0.1 eV. The transitions between bands are smeared by 0.1 eV, and their lifetimes, which would smooth peaks and dips, are left out.", "A reflectance is a flat surface's at normal incidence, and the colour is that of its mirror reflection in daylight. They and ε are means over polarisations. The film is free-standing and has that mean ε, and the sunlight is AM1.5G. The sphere is far smaller than the wavelength, and a value for a range is a mean over photon energy.", "r²SCAN puts the filled d bands of Ag too high, so any transitions from them begin too low, in a true metal by some tenths of an eV.", "The lowest plasmon is taken as the first energy at which ε₁ rises through zero with an ε₂ under 2, or under 5 if that zero is sharp. The strongest peak of energy loss can lie far higher. Over 8 eV ε₁ often grazes zero, so the plasmon can be many eV wide, and another zero could have counted. Its energy hasn't been tested against measurement."], "structure": {"cell": {"a": 8.588, "b": 3.92, "c": 6.948, "beta": 88.53}, "sites": [["Ag", "4i", 0.2889, 0, 0.8453], ["Zn", "4i", 0.418, 0, 0.2665], ["Ga", "2a", 0, 0, 0], ["Ga", "4i", 0.1423, 0, 0.4375]], "relaxed_in": "r²SCAN", "starting_structure": "a calculated one from the Alexandria database"}, "values": {"unscreened_plasma_energy_of_free_electrons_eV": 7.52, "least_unscreened_plasma_energy_over_polarisations_eV": 5.89, "polarisation_of_plasmon_and_onset": "in the direction in which the crystal conducts best", "lowest_plasmon_eV": 12.31, "interband_onset_eV": null, "reflectance_percent": {"450 nm": 76, "550 nm": 78, "633 nm": 80, "650 nm": 80}, "permittivity_at_633_nm": {"ε1": -28, "ε2": 25}, "interband_ε2": {"0.5 eV": 94, "0.75 eV": 77, "1 eV": 61, "1.25 eV": 51, "1.5 eV": 42, "2 eV": 23, "3 eV": 11, "5 eV": 2.8}, "plasmonic_quality_−ε1/ε2_at_633_nm": 1.1, "colour_CIELAB": {"L*": 91, "a*": 1, "b*": 2, "C*": 2}, "sunlight_absorbed_by_an_opaque_piece_percent": 20, "daylight_through_a_10_nm_film_percent": 15, "width_of_hyperbolic_range_eV": 0.0, "absorption_of_a_small_sphere_in_water_um2_per_um3": {"400 to 700 nm": 8.2, "700 to 1350 nm": 1.9}, "mean_interband_ε2_from_800_to_2500_nm": 63}, "ground_state": {"method": "r²SCAN", "program": "dft", "energy_above_hull_meV_per_atom": 100, "magnetic_order": "none"}, "notes_on_the_results": {"notes": ["The free electrons' plasma energy is 7.52 eV (8.2 along b, 8.2 at 16° from c and 5.9 at 18° from a). The plasmon is given for light polarised in the direction in which the crystal conducts best. With the transitions between bands, the lowest plasmon lies at 12.31 eV, where that polarisation's ε₁ rises through zero and ε₂, with the free electrons' part, is 0.85.", "For light polarised in the direction in which the crystal conducts best, the ε₂ of the transitions between bands is already over 1 at 0.3 eV, the lowest energy that is looked at, so no onset is given. A clear window, in which it stays under 1 just above the plasmon, is looked for only where the plasmon lies under 5 eV.", "At 633 nm, depending on the polarisation, the reflectance runs from 77 to 82%, a contrast of 5 points.", "The absorption of a small sphere of it in water has no strong, clear peak between 0.5 and 5 eV, but rises to 144 μm² per μm³ by 5 eV. The sphere's plasmon needs ε₁ near −3.5 and a small ε₂."]}, "run_times": {"this_property": ["r²SCAN single point with independent-particle optics (7 atoms, 540 k-points, 270-point k-mesh for the optics, 88 bands, k·p interpolation between the k-points): 95 s on 4 vCPUs (AMD EPYC)."]}}